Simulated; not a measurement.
{"formula": "LaIn(PO4)2", "space_group": "P-3", "property": "refractive index and optical absorption", "method": {"name": "r²SCAN by independent particles, moved to HSE06's gap, without excitons, local fields, phonons or spin–orbit coupling", "program": "dft", "known_error": "In our tests on 54 crystals with direct gaps over 1.2 eV, it missed the refractive index measured below the gap by 3% on average, while Abbe numbers were about a quarter too high, and absorption near the edge was often only half the measured."}, "notes": ["r²SCAN misplaces the f levels of La, so the transitions from or to them are unreliable.", "The onsets share the error of HSE06's gap. In our tests on 19 crystals other than halides to which it gave over 6 eV, HSE06 missed the measured gap, mostly an edge of absorption, by 0.65 eV on average, and was usually too narrow.", "The remaining notes are on the crystal's structure and ground state.", "The gap in r²SCAN is typically 20 to 30% too narrow, by our tests."], "caution": "Some of these results are doubtful; see the notes after them.", "structure": {"cell": {"a": 5.008, "c": 7.201}, "sites": [["La", "1a", 0, 0, 0], ["In", "1b", 0, 0, 0.5], ["P", "2d", "1/3", "2/3", 0.2328], ["O", "2d", "1/3", "2/3", 0.0204], ["O", "6g", 0.0872, 0.3438, 0.2981]], "relaxed_in": "r²SCAN", "starting_structure": "a calculated one from the Alexandria database"}, "values": {"refractive_index_at_long_wavelengths": 1.71, "electronic_permittivity": 2.93, "refractive_index_at_589_nm": 1.73, "refractive_index_at_589_nm_by_polarisation": {"across c": 1.72, "along c": 1.75}, "birefringence_at_long_wavelengths": 0.036, "birefringence_at_589_nm": 0.037, "abbe_number": 64, "onset_of_direct_absorption_at_1_per_μm_eV": 6.63, "onset_above_band_gap_eV": 0.35, "onset_of_direct_absorption_at_10_per_μm_eV": 6.74, "direct_absorption_at_589_nm_per_μm": 0, "efficiency_of_an_ideal_solar_cell_0.5_μm_thick_by_direct_absorption_percent": 0.0}, "ground_state": {"method": "r²SCAN", "program": "dft", "energy_above_hull_meV_per_atom": 57, "magnetic_order": "none"}, "notes_on_the_results": {"notes": ["Every transition is moved up by 1.71 eV, which makes the least direct gap 6.57 eV, as in HSE06. The band gap in HSE06 is 6.28 eV, and without phonons nothing is absorbed between the two.", "The transition across r²SCAN's least direct gap, at A, is forbidden or nearly so: its Kane energy 2|p|²/m is under 0.01 eV. The first transition at that point whose mean Kane energy is 1 eV or more lies 1.87 eV higher.", "The polarisations' onsets lie close together: their spread, from where one reaches 1 per μm to where all do, is 0.03 eV.", "Up to 14 eV, the mean ε₂, smoothed, has 5 peaks, of which the lowest in energy and the most prominent are 0.96 at 7.2 eV, 3.1 at 8.7 eV, 3.1 at 9.4 eV and 2.8 at 12.0 eV.", "Spin–orbit coupling, which is left out, narrows the band gap by 0.07 eV, and may move the onsets by as much."]}, "run_times": {"this_property": ["HSE06 single point with band energies (12 atoms, 36 k-points, bands at 3 k-points): 12 s on 16 vCPUs (AMD EPYC).", "r²SCAN single point with independent-particle optics, 2 runs (12 atoms, 150 k-points): 11 s (1 k-point for the optics, 35 empty bands) and 10 min (47 empty bands) on 4 vCPUs (AMD EPYC).", "Together these used 45 vCPU-minutes."]}}